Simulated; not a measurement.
{"formula": "C13H9ClO4", "space_group": "P2_1", "property": "spin–orbit splittings at the band edges", "method": {"name": "r²SCAN with spin–orbit coupling", "program": "dft", "known_error": "In our tests on 11 semiconductors with no atom heavier than tellurium, r²SCAN's split-off energies were typically 5% under the measured ones (in Carrier and Wei, arXiv:cond-mat/0403409), while its gaps are usually too narrow, and its spin splittings have had only one test against measurement (Sakano et al., arXiv:1205.3005)."}, "notes": ["The bands, and so the gap, were made self-consistent with spin–orbit coupling, with no atom moved.", "Coordinates of k are in the reciprocal axes of the conventional cell.", "The remaining notes are on the crystal's structure and ground state.", "In a crystal of molecules, the gap in r²SCAN+rVV10 was typically 35 to 45% narrower than by G₀W₀ in our tests."], "structure": {"cell": {"a": 5.099, "b": 9.033, "c": 11.977, "beta": 101.92}, "sites": [["C", "2a", -0.0024, 0, 0.1021], ["C", "2a", 0.0489, 0.6079, 0.8037], ["C", "2a", 0.0537, 0.0758, 0.3906], ["C", "2a", 0.1153, 0.5277, 0.7039], ["C", "2a", 0.1616, 0.3692, 0.9101], ["C", "2a", 0.2015, 0.5306, 0.2277], ["C", "2a", 0.2514, 0.1763, 0.3577], ["C", "2a", 0.2665, 0.7193, 0.8547], ["C", "2a", 0.3053, 0.4081, 0.7265], ["C", "2a", 0.3143, 0.3283, 0.8324], ["C", "2a", 0.3748, 0.6615, 0.2315], ["C", "2a", 0.4549, 0.361, 0.6521], ["C", "2a", 0.477, 0.1987, 0.8458], ["H", "2a", -0.0045, 0.5637, 0.2282], ["H", "2a", 0.1582, 0.2973, 0.9823], ["H", "2a", 0.2013, 0.4662, 0.1511], ["H", "2a", 0.2055, 0.7806, 0.9237], ["H", "2a", 0.2742, 0.4622, 0.3029], ["H", "2a", 0.2955, 0.7961, 0.7878], ["H", "2a", 0.456, 0.6625, 0.8866], ["H", "2a", 0.4561, 0.4102, 0.57], ["H", "2a", 0.4819, 0.1271, 0.9187], ["O", "2a", 0.1514, 0.0362, 0.0398], ["O", "2a", 0.1917, 0.1892, 0.2423], ["O", "2a", 0.3791, 0.7448, 0.3268], ["O", "2a", 0.4424, 0.237, 0.4161], ["Cl", "2a", 0.0783, 0.0235, 0.5286]], "relaxed_in": "r²SCAN+rVV10", "starting_structure": "a measured one from the Crystallography Open Database"}, "values": {"r²SCAN_gap_without_the_coupling_eV": 2.18, "r²SCAN_gap_with_the_coupling_eV": 2.18, "valence_top_at": "zone-boundary point k = (0.5, 0, −0.5)", "conduction_bottom_at": "zone-boundary point k = (0.5, 0, 0)", "valence_spin_splitting_meV": 0, "valence_spin_splitting_coefficient_α_eV_Å": "under 0.05", "conduction_spin_splitting_meV": 0, "conduction_spin_splitting_coefficient_α_eV_Å": "under 0.05"}, "ground_state": {"method": "r²SCAN+rVV10", "program": "dft", "energy_above_hull_meV_per_atom": 291, "magnetic_order": "none"}, "notes_on_the_results": {"notes": ["Without the coupling, neither edge is a threefold level that lies clear of the other bands, so no split-off energy is given.", "Spins at the valence edge: the band's two branches lie within 1 meV of each other. Near the zone-boundary point k = (0.5, 0, −0.5) they have no splitting that is linear in k, or one with a coefficient under 0.05 eV Å.", "Spins at the conduction edge: the band's two branches lie within 1 meV of each other. Near the zone-boundary point k = (0.5, 0, 0) they have no splitting that is linear in k, or one with a coefficient under 0.05 eV Å.", "The remaining notes are on the crystal's structure and ground state.", "Its volume ends 8% smaller than in the measured structure from which it began. The calculation leaves out thermal and zero-point expansion."]}, "run_times": {"this_property": ["r²SCAN single point, 2 runs (54 atoms): 12 s (20 k-points) and 14 s (72 k-points) on 16 vCPUs.", "r²SCAN single point with band energies, 2 runs (54 atoms, 20 k-points): 21 s (bands at 20 k-points) and 34 s (bands at 75 k-points) on 16 vCPUs (Intel Xeon).", "r²SCAN+SOC single point with band energies (54 atoms, 20 k-points, with a search for the band edges over many further k-points): 93 s on 16 vCPUs (AMD EPYC).", "Together these used 46 vCPU-minutes."]}}